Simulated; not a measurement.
{"formula": "LaNiIn5", "space_group": "P4/mmm", "property": "plasma frequency and Fermi velocity", "method": {"name": "r²SCAN", "program": "The DFT code and BoltzTraP2 26.3.1", "known_error": "In our tests on 28 metals, its plasma frequencies missed the measured ones by 13% in the median and were mostly too high, most of all in the magnets Fe and FeSn, at 1.7 and 2.6 times the measured."}, "notes": ["BoltzTraP2 interpolated the bands from 784 irreducible k-points. The sums over the Fermi surface are at 300 K, without spin–orbit coupling. The plasma frequency is Drude's, unscreened. All electrons are taken to have one mean free path λ, which isn't calculated. Correlations that make electrons heavier are left out."], "values": {"plasma_frequency_eV": 5.12, "rms_fermi_velocity_1e5_m_per_s": 7.1, "resistivity_times_mean_free_path_1e-16_ohm_m2": 14.3, "lowest_plasma_frequency_eV": 4.42, "highest_plasma_frequency_eV": 5.43, "resistivity_times_mean_free_path_along_best_axis_1e-16_ohm_m2": 13.0, "resistivity_times_mean_free_path_along_worst_axis_1e-16_ohm_m2": 17.6}, "structure": {"cell": {"a": 4.659, "c": 7.648}, "sites": [["La", "1a", 0, 0, 0], ["Ni", "1b", 0, 0, 0.5], ["In", "1c", 0.5, 0.5, 0], ["In", "4i", 0, 0.5, 0.3115]], "relaxed_in": "r²SCAN", "starting_structure": "a calculated one from the Alexandria database"}, "ground_state": {"method": "r²SCAN", "program": "dft", "energy_above_hull_meV_per_atom": 4, "magnetic_order": "none"}, "notes_on_the_results": {"notes": ["The plasma frequency is 5.43 eV in the ab plane and 4.42 along c, with a root mean square of 5.12. On their own k-mesh, these sums have 0.47 states per eV and atom at the Fermi level.", "The resistivity times λ is 13.0 × 10⁻¹⁶ Ω m² in the ab plane and 17.6 along c, with a harmonic mean of 14.3."]}, "run_times": {"this_property": ["r²SCAN single point with band energies, 2 runs (7 atoms, 294 k-points): 13 s (bands at 56 k-points) and 13 s (bands at 128 k-points) on 4 vCPUs (AMD EPYC).", "r²SCAN single point with band energies, 5 runs (7 atoms, 294 k-points): from 9 s (bands at 320 k-points) to 15 s (bands at 784 k-points) on 16 vCPUs (AMD EPYC), summing to 57 s.", "BoltzTraP2, band interpolation and Boltzmann transport, 4 runs (7 atoms, 4 bands): from 7 s (56 irreducible k-points) to 10 s (784 irreducible k-points) on 4 vCPUs (AMD EPYC), summing to 33 s.", "Together these used 19 vCPU-minutes."]}}